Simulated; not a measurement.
{"formula": "Si2(CN2)N2", "space_group": "Aea2", "property": "point defect", "of": {"defect": "interstitial Cr"}, "method": {"name": "HSE06 supercell at one k-point, with the atoms relaxed from where r²SCAN left them after a search in PBEsol, and corrected for its size", "program": "VASP 6.6.1, with our DFT code for the band gap and the permittivities, and pydefect 0.10.1 for the correction", "known_error": "Twelve levels of V to Ni in five semiconductors, none an oxide or halide, lay 0.2 eV too near the valence band on average and up to 0.75; those tests had no relaxation in the hybrid. This method failed a later check on impurities of many sorts, though it would have passed without the cases in Ge. It missed 11 of 52 measured levels, and we allowed at most a fifth. With each missed one put at a band edge, it was off by 17% of the gap on average, and a guess of mid-gap by 24%. That leaves out 54 more, which it hadn't settled or hadn't been run for. Of the 33 in hosts other than Ge it missed 2, and was off by 9%, against that guess's 24%."}, "notes": ["Charges from +4 to −4 were calculated, in a supercell of 84 atoms whose images lie 10.9 Å apart. There, at one mean-value k-point, away from Γ, VASP relaxed 76 defect structures with PBEsol, and then, with r²SCAN, the best at each charge that the defect held. A relaxation stops, often at its first step in the second functional, once it is predicted to gain under 4 meV more in the first or 8 meV in the second, and that gain is counted. One that runs out of steps may have up to 50 meV left. The size correction (after Kumagai and Oba) uses a static permittivity of 4.9 to 8.8 by axis.", "VASP then relaxed the perfect cell and ten of the defect's structures in HSE06, on the same lattice. The perfect cell's atoms moved by up to 0.02 Å, which gained 0.03 eV, and the defect's structures were given the same moves beforehand. The valence-band top is the perfect cell's highest level, moved by r²SCAN's step from its k-point to the true top. The gap of 5.79 eV is HSE06's by our DFT code on r²SCAN's structure, plus the 0.02 eV by which relaxing widened it at the cell's k-point.", "Only its likeliest places were calculated, so a lower one may have been missed. Only the nearest neighbours are listed, so longer bonds may be left out.", "The remaining notes are on the crystal's structure and ground state.", "The gap in r²SCAN is typically 20 to 30% too narrow, by our tests."], "caution": "Some of these results are doubtful; see the notes after them.", "values": {"stable_charges": null, "transition_levels": null}, "structure": {"cell": {"a": 5.469, "b": 13.925, "c": 4.85}, "sites": [["Si", "8b", 0.0971, 0.2023, 0], ["C", "4a", 0, 0, 0.0489], ["N", "8b", 0.0286, 0.0856, 0.0551], ["N", "8b", 0.1257, 0.2281, 0.6543]], "relaxed_in": "r²SCAN", "starting_structure": "a calculated one from the Materials Project"}, "ground_state": {"method": "r²SCAN", "program": "our DFT code", "energy_above_hull_meV_per_atom": 85, "magnetic_order": "none"}, "notes_on_the_results": {"notes": ["The defect's levels aren't settled, since at a charge of +4 a run didn't finish or didn't settle. The study goes on without counting those runs of the defect, so none of the numbers below is settled.", "As the Fermi level rises through the gap, the defect's charge goes from +2 to +1, then 0, then −1, then −2, then −4. (+2/+1) lies 2.71 eV above the valence-band top and 3.08 eV below the conduction-band bottom. (+1/0) lies 3.22 eV above the valence-band top and 2.58 eV below the conduction-band bottom. (0/−1) lies 4.04 eV above the valence-band top and 1.75 eV below the conduction-band bottom. (−1/−2) lies 4.35 eV above the valence-band top and 1.44 eV below the conduction-band bottom. (−2/−4) lies 5.74 eV above the valence-band top and 0.06 eV below the conduction-band bottom. It takes more than one electron at once, but there the charge −3 lies 0.01 eV higher, so near that a negative U isn't shown.", "Counting from the valence-band top, the study from r²SCAN's energies, in HSE06's gap of 5.77 eV on r²SCAN's structure, has (+2/+1) at 2.42 eV; (+1/0) at 2.90 eV; (0/−1) at 3.80 eV; (−1/−2) at 4.53 eV; (−2/−3) at 5.51 eV; (−3/−4) at 5.75 eV.", "At a charge of +2, with four unpaired electrons and 95% of the atoms' spin on one Cr, it has 5 N at 2.11 to 2.33 Å. At a charge of +1, with three unpaired electrons and 89% of the atoms' spin on one Cr, it has 5 N at 2.02 to 2.38 Å and 1 C at 2.09 Å. At a charge of 0, with two unpaired electrons and 86% of the atoms' spin on one Cr, it has 5 N at 1.99 to 2.40 Å and 2 C at 2.01 to 2.04 Å. At a charge of −1, with one unpaired electron and 80% of the atoms' spin on one Cr, it has 3 C at 2.02 to 2.07 Å and 5 N at 2.03 to 2.44 Å, and 3 C atoms have moved 0.7 Å towards it. At a charge of −2, with two unpaired electrons and 88% of the atoms' spin on one Cr, it has 3 C at 1.93 to 2.00 Å and 3 N at 2.02 to 2.15 Å.", "The defect's own relaxation in HSE06 gained 0.12 eV at +4, 0.04 eV at +3, 0.04 eV at +2, 0.04 eV at +1, 0.03 eV at 0, 0.03 eV at −1, 0.06 eV at −2, 0.04 eV at −3 and 0.04 eV at −4.", "At a charge of +2 the defect can capture an electron from the conduction-band bottom, which frees 3.08 eV. Its luminescence isn't settled, since its levels aren't, so these numbers are only for information. The atoms then move, by 2.5 amu^½ Å in mass-weighted distance, and give 1.38 eV to phonons, so the emission peaks at 1.70 eV. Of that relaxation, 0.26 eV is the correction for the cell's size, mostly for the ions' polarisation beyond it. The motion and its forces are only those within the cell. By the forces that set off that motion, the phonons' mean energy is 63 meV, and so the Huang–Rhys factor is 22. That makes the band 0.70 eV wide at half its height in the cold, and 0.76 eV at 300 K. The two states' parabolas cross 0.52 eV up, which is the classical barrier to capture without light. Any error in HSE06's gap passes into these energies.", "At a charge of +4 at least one starting structure didn't settle, or rearranged the whole cell, and is left out. Where Cr has a partly filled d or f shell, its levels are less sure, since its starting structures and spins come from semilocal functionals, and a hybrid too can misplace such a shell. That near the conduction-band bottom, and at so high a charge, (−2/−4) may not lie in the gap at all, given the error of the correction for the cell's size.", "No functional gave this defect settled charges or levels, so there are none to compare.", "Across a series of dopants between the atoms in this crystal, r²SCAN and HSE06 agree on the trend of the levels that both give as values. Among 5 dopants, 22 pairs of those levels have the same charges and lie at least 5% of the gap apart in some functional, and both put 22 of these pairs in the same order. That leaves out any level that one of them doesn't settle, on which they may agree less. DD-RSH-CAM has too few of those levels to be compared."]}, "run_times": {"this_property": ["Our DFT code, r²SCAN single point (14 atoms, 75 k-points): 8 s on 4 vCPUs (AMD EPYC).", "Our DFT code, HSE06 single point with band energies (14 atoms, 36 k-points, bands at 5 k-points): 26 s on 16 vCPUs (AMD EPYC).", "Our DFT code, r²SCAN single point with band energies (14 atoms, 144 k-points, bands at 4 k-points): 12 s on 4 vCPUs (AMD EPYC).", "Our DFT code, r²SCAN DFPT Γ-point phonons, permittivity and Born charges with their ground state (14 atoms, 75 k-points, further k-points of its own for the field's response): 12 s on 16 vCPUs (AMD EPYC).", "pydefect, finite-size charge corrections, 88 runs: 1 to 4 s each on 4 vCPUs, summing to 3.8 min.", "Its runs, timed or not, include those on the perfect crystal, and the semilocal search for the defect's structures."]}}